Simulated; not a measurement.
{"formula": "Hg2Ge2AsP3", "space_group": "C2", "property": "point defect", "of": {"defect": "interstitial H"}, "method": {"name": "HSE06 supercell at one k-point, with the atoms held where r²SCAN left them after a search in PBEsol, and corrected for its size", "program": "VASP 6.6.1, with our DFT code for the band gap and the permittivities, and pydefect 0.10.1 for the correction", "known_error": "Hydrogen's levels were 0.09 eV from measured ones on average in eight semiconductors; those tests had no host whose gap r²SCAN closes."}, "notes": ["Charges from +1 to −1 were calculated, in a supercell of 48 atoms whose images lie 10.7 Å apart. There, at one mean-value k-point, away from Γ, VASP relaxed 13 defect structures with PBEsol, and then, with r²SCAN, the best at each charge that the defect held. A relaxation stops, often at its first step in the second functional, once it is predicted to gain under 4 meV more in the first or 8 meV in the second, and that gain is counted. One that runs out of steps may have up to 50 meV left. The size correction (after Kumagai and Oba) uses a static permittivity of 19 to 21 by axis, from our DFT code's perturbation theory with r²SCAN. That functional gives this crystal a direct gap of only 0.09 eV, so the permittivity is a rough one, from a coarse k-mesh that avoids the points of high symmetry.", "A shallow level's depth isn't the hybrid's own, since the model takes its mass and permittivity from the study in r²SCAN.", "The remaining notes are on the crystal's structure and ground state.", "The ground state's two gaps alone don't show whether spin–orbit coupling has inverted the bands."], "caution": "Some of these results are doubtful; see the notes after them.", "values": {"host_band_gap_eV": 0.49, "stable_charges": [1, 0], "transition_levels": [{"charges": "+1/0", "above_valence_band_eV": 0.49, "below_conduction_band_eV": 0.0, "kind": "shallow donor"}]}, "structure": {"cell": {"a": 12.421, "b": 5.773, "c": 5.803, "beta": 117.37}, "sites": [["Hg", "4c", 0.1303, 0, 0.8684], ["Ge", "4c", 0.1263, 0.4854, 0.38], ["As", "2a", 0, 0.7164, 0], ["P", "2b", 0, 0.2701, 0.5], ["P", "4c", 0.2494, 0.2365, 0.282]], "relaxed_in": "r²SCAN", "starting_structure": "a calculated one from the Open Quantum Materials Database"}, "ground_state": {"method": "r²SCAN", "program": "our DFT code", "energy_above_hull_meV_per_atom": 22, "magnetic_order": "none"}, "notes_on_the_results": {"notes": ["VASP then ran HSE06 on two of the defect's structures and on the perfect cell, with the atoms held. Those are the states that were stable in r²SCAN or might become so, and the hybrid hasn't tested any other charge. The valence-band top is the perfect cell's highest level, moved by r²SCAN's step from its k-point to the true top, and the gap of 0.5 eV is HSE06's by our DFT code. Spin–orbit coupling is left out, and may narrow that gap by up to a few tenths of an eV.", "As the Fermi level rises through the gap, the defect's charge goes from +1 to 0. (+1/0) is shallow: no deeper state of its electron was found, and a hydrogen-like model with a calculated band mass of 0.056 free-electron masses binds it by under 0.01 eV. No negative state was found to be stable in the gap.", "Counting from the valence-band top, the study from r²SCAN's energies, in the same gap, has (+1/0) shallow, under 0.01 eV from the conduction-band bottom by a hydrogen-like model.", "At a charge of +1, it has 1 P at 1.42 Å.", "Only its likeliest places were calculated, so a lower one may have been missed. With so narrow a gap in r²SCAN the bands are far from parabolic, so the band mass is rough, and so is a shallow level's depth. Only the nearest neighbours are listed, so longer bonds may be left out.", "The remaining notes are on the crystal's structure and ground state.", "In r²SCAN, a gap as narrow as this crystal's is often half the real one, or less."]}, "run_times": {"this_property": ["Our DFT code, r²SCAN single point (8 atoms, 48 k-points): 9 s on 4 vCPUs (Intel Xeon Platinum 8488C).", "Our DFT code, HSE06 single point (8 atoms, 75 k-points): 58 s on 16 vCPUs (AMD EPYC).", "Our DFT code, HSE06 single point with band energies (8 atoms, 75 k-points, bands at 5 k-points): 1.8 min on 16 vCPUs (AMD EPYC).", "Our DFT code, r²SCAN single point with band energies (8 atoms, 5×5×5 k-mesh, bands at 4 k-points): 12 s on 4 vCPUs (AMD EPYC).", "Our DFT code, r²SCAN DFPT permittivity and Born charges with their ground state (8 atoms, 50 k-points): 1.9 min on 16 vCPUs (AMD EPYC).", "Our DFT code, r²SCAN DFPT Γ-point phonons with their ground state (8 atoms, 50 k-points): 11 min on 16 vCPUs (AMD EPYC).", "pydefect, finite-size charge corrections, 14 runs: 2 to 3 s each on 4 vCPUs (AMD EPYC), summing to 32 s.", "Its runs, timed or not, include those on the perfect crystal, and the semilocal search for the defect's structures."]}}